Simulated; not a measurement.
{"formula": "SrAl2Si2O8", "space_group": "C2/c", "property": "phonon spectrum", "method": {"name": "harmonic phonons by finite displacements in r²SCAN", "program": "The DFT code for the forces and phonopy 4.13 for the interpolation, with our own scripts for the force constants and sums", "known_error": "In our tests of r²SCAN on insulators without moments, the highest optical frequency at Γ, without any longitudinal shift, was typically 1.3% from the measured one (91 crystals) and the entropy at 298 K 1.2% (62), with nine in ten within about 6 and 4%, but one soft polar mode was 30% too low."}, "notes": ["The force constants are from frozen waves at 6 distinct wavevectors, on a superlattice that is at least 16 Å across.", "The LO–TO splitting is from Born charges and ε∞ found by perturbation theory with r²SCAN.", "The optical frequencies at Γ are without the shift of the longitudinal modes.", "The sums over the modes are given whether or not the crystal survives to each temperature, and leave out anharmonicity and thermal expansion.", "An instability between the calculated wavevectors could be missed, as could a weak one to a uniform strain.", "The Debye temperature is that of a Debye spectrum with the same mean frequency, and can lie far from the usual one, which rests on the sound waves.", "The dispersion's lines are in the reciprocal axes of the conventional cell, and run from Γ up to the wave that doubles the primitive cell. A point with * is interpolated, which is least sure for the lowest branches, and can make a real mode imaginary. At ζ = 0 the longitudinal modes have their shift for that direction. Only the lowest and the highest modes are listed, and … stands for the rest.", "Wavevectors q are in the reciprocal axes of the conventional cell.", "The remaining notes are on the crystal's structure and ground state.", "A real form can lie above another if it is made at high pressure or temperature. DFT can also misrank two forms, as r²SCAN puts rutile above anatase, and hcp Co above bcc.", "The gap in r²SCAN is typically 20 to 30% too narrow, by our tests."], "structure": {"cell": {"a": 13.088, "b": 13, "c": 8.405, "beta": 99.95}, "sites": [["Sr", "8f", 0.1847, 0.2473, 0.202], ["Al", "8f", 0.0799, 0.3704, 0.5231], ["Al", "8f", 0.1332, 0.0728, 0.8863], ["Si", "8f", 0.0786, 0.1371, 0.5126], ["Si", "8f", 0.1416, 0.4237, 0.8992], ["O", "8f", 0.0461, 0.1319, 0.9948], ["O", "8f", 0.0545, 0.3742, 0.9923], ["O", "8f", 0.1078, 0.25, 0.4473], ["O", "8f", 0.1196, 0.0593, 0.3876], ["O", "8f", 0.1318, 0.4532, 0.3952], ["O", "8f", 0.1386, 0.1242, 0.6969], ["O", "8f", 0.1437, 0.3754, 0.7224], ["O", "8f", 0.2498, 0.3785, 0.0042]], "relaxed_in": "r²SCAN", "starting_structure": "a calculated one from the Materials Project"}, "values": {"has_imaginary_modes": false, "highest_frequency_cm-1": 1139, "optical_frequencies_at_gamma_cm-1": [32, 59, 61, 77, 78, 79, 82, 85, 85, 86, 91, 100, 112, 118, 118, 118, 124, 128, 134, 135, 138, 145, 146, 149, 152, 157, 158, 162, 170, 174, 176, 181, 183, 201, 201, 203, 207, 214, 220, 224, 225, 229, 244, 249, 250, 250, 253, 263, 269, 270, 290, 292, 298, 298, 301, 310, 323, 326, 329, 329, 341, 348, 359, 362, 362, 366, 374, 380, 384, 386, 386, 394, 395, 397, 404, 405, 407, 423, 425, 440, 449, 457, 457, 460, 462, 471, 475, 476, 504, 507, 511, 530, 533, 534, 535, 548, 557, 565, 585, 601, 603, 615, 618, 624, 649, 673, 686, 687, 692, 700, 700, 703, 722, 725, 727, 733, 737, 754, 759, 763, 778, 936, 936, 938, 944, 946, 948, 953, 977, 992, 992, 998, 1001, 1012, 1012, 1012, 1013, 1015, 1016, 1021, 1026, 1030, 1033, 1034, 1038, 1040, 1060, 1064, 1077, 1078, 1084, 1094, 1102], "highest_longitudinal_frequency_at_gamma_cm-1": 1139, "frequencies_at_zone_boundary_cm-1": {"q = (0, 0, 1/2)": [32, 32, 68, 68, 70, 70, 84, 84, 87, 87, 88, 88, 107, 107, 114, 114, 116, 116, 121, 121, 128, 128, 131, 131, 143, 143, 146, 146, 149, 149, 166, 166, 179, 179, 183, 183, 193, 193, 201, 201, 211, 211, 227, 227, 229, 229, 244, 244, 255, 255, 270, 270, 288, 288, 297, 297, 307, 307, 314, 314, 324, 324, 341, 341, 352, 352, 360, 360, 367, 367, 379, 379, 383, 383, 391, 391, 404, 404, 410, 410, 425, 425, 430, 430, 457, 457, 464, 464, 482, 482, 494, 494, 502, 502, 515, 515, 544, 544, 576, 576, 593, 593, 607, 607, 620, 620, 632, 632, 684, 684, 698, 698, 700, 700, 718, 718, 724, 724, 733, 733, 745, 745, 769, 769, 936, 936, 947, 947, 950, 950, 962, 962, 989, 989, 1002, 1002, 1007, 1007, 1015, 1015, 1017, 1017, 1025, 1025, 1030, 1030, 1033, 1033, 1069, 1069, 1078, 1078, 1086, 1086, 1119, 1119], "q = (1, 0, 0)": [46, 55, 59, 65, 65, 68, 74, 75, 78, 84, 88, 88, 99, 100, 102, 106, 110, 113, 115, 116, 118, 124, 127, 137, 142, 142, 144, 146, 149, 165, 166, 167, 169, 176, 178, 181, 193, 201, 207, 214, 215, 216, 221, 228, 237, 239, 244, 251, 254, 258, 259, 270, 291, 293, 296, 298, 304, 317, 321, 325, 330, 332, 335, 342, 344, 349, 353, 355, 362, 367, 376, 379, 380, 387, 392, 395, 397, 409, 412, 417, 421, 428, 429, 450, 458, 459, 463, 467, 469, 471, 473, 503, 509, 513, 518, 522, 542, 551, 555, 574, 581, 588, 598, 612, 617, 625, 634, 641, 651, 677, 692, 698, 700, 704, 718, 725, 726, 726, 741, 747, 748, 749, 761, 772, 935, 936, 936, 948, 949, 956, 972, 984, 992, 998, 1003, 1006, 1011, 1013, 1013, 1014, 1015, 1021, 1023, 1026, 1030, 1031, 1035, 1039, 1039, 1044, 1070, 1075, 1086, 1090, 1106, 1129], "q = (1/2, 1/2, 1/2)": [47, 57, 61, 69, 72, 77, 80, 82, 88, 88, 92, 95, 96, 102, 105, 106, 109, 115, 115, 117, 126, 129, 130, 133, 135, 138, 146, 149, 155, 165, 166, 174, 176, 177, 180, 180, 188, 190, 196, 204, 211, 214, 220, 223, 231, 237, 248, 251, 259, 264, 273, 277, 277, 281, 290, 302, 312, 313, 315, 316, 327, 335, 337, 343, 350, 353, 359, 361, 364, 366, 368, 374, 380, 382, 384, 394, 396, 402, 412, 418, 421, 426, 438, 445, 457, 462, 463, 466, 471, 477, 485, 487, 501, 501, 513, 515, 545, 558, 583, 585, 586, 588, 594, 607, 622, 633, 637, 644, 680, 680, 686, 697, 703, 704, 710, 720, 722, 724, 727, 745, 749, 749, 762, 762, 934, 936, 936, 947, 953, 954, 966, 966, 991, 991, 1004, 1006, 1007, 1009, 1013, 1016, 1017, 1019, 1020, 1024, 1028, 1033, 1034, 1034, 1065, 1068, 1074, 1078, 1084, 1094, 1110, 1124], "q = (1/2, 1/2, 0)": [50, 53, 62, 63, 71, 72, 76, 83, 87, 91, 92, 96, 99, 101, 105, 111, 113, 115, 118, 119, 126, 130, 132, 133, 140, 141, 143, 145, 147, 148, 153, 156, 168, 172, 176, 180, 186, 190, 207, 210, 215, 221, 230, 232, 239, 240, 245, 253, 255, 256, 267, 272, 277, 286, 294, 302, 305, 308, 317, 319, 325, 335, 336, 343, 347, 354, 359, 363, 368, 371, 375, 379, 388, 390, 397, 398, 399, 407, 411, 412, 422, 424, 431, 442, 459, 459, 466, 468, 471, 473, 481, 501, 506, 512, 518, 531, 536, 544, 552, 562, 578, 580, 604, 611, 618, 622, 638, 639, 678, 682, 684, 694, 696, 703, 708, 715, 727, 734, 738, 744, 752, 756, 763, 770, 935, 936, 944, 946, 947, 949, 978, 985, 992, 1000, 1002, 1004, 1010, 1010, 1014, 1016, 1017, 1019, 1021, 1026, 1028, 1032, 1037, 1041, 1050, 1056, 1072, 1075, 1078, 1091, 1107, 1117], "q = (1, 0, 1/2)": [64, 64, 70, 70, 76, 76, 81, 81, 99, 99, 104, 104, 106, 106, 112, 112, 118, 118, 120, 120, 124, 124, 130, 130, 136, 136, 138, 138, 147, 147, 156, 156, 166, 166, 176, 176, 192, 192, 199, 199, 206, 206, 214, 214, 245, 245, 255, 255, 260, 260, 279, 279, 286, 286, 299, 299, 311, 311, 321, 321, 326, 326, 339, 339, 347, 347, 358, 358, 367, 367, 375, 375, 382, 382, 388, 388, 404, 404, 414, 414, 422, 422, 432, 432, 452, 452, 464, 464, 478, 478, 489, 489, 500, 500, 512, 512, 568, 568, 574, 574, 590, 590, 606, 606, 628, 628, 633, 633, 685, 685, 689, 689, 701, 701, 715, 715, 719, 719, 740, 740, 749, 749, 762, 762, 935, 935, 947, 947, 950, 950, 965, 965, 990, 990, 1002, 1002, 1011, 1011, 1013, 1013, 1021, 1021, 1024, 1024, 1028, 1028, 1035, 1035, 1067, 1067, 1069, 1069, 1096, 1096, 1114, 1114]}, "dispersion_cm-1": {"(ζ, 0, 0)": {"ζ = 0": [0, 0, 0, 34, 59, 61, 77, 78, 79, 82, 85, 86, 91, 100, 110, 112, 118, "…", 1078, 1084, 1094, 1102, 1102], "ζ = 1/2*": [33, 39, 45, 63, 67, 75, 75, 77, 85, 86, 86, 89, 105, 107, 113, "…", 1075, 1086, 1091, 1104, 1117], "ζ = 1": [46, 55, 59, 65, 65, 68, 74, 75, 79, 84, 88, 88, 99, 100, 102, "…", 1075, 1086, 1090, 1106, 1129]}, "(0, ζ, 0)": {"ζ = 0": [0, 0, 0, 32, 59, 61, 77, 78, 79, 82, 85, 86, 86, 94, 100, 112, 118, "…", 1077, 1078, 1086, 1102, 1128], "ζ = 1/2*": [25, 35, 58, 66, 70, 73, 78, 80, 81, 87, 92, 94, 97, 99, 100, "…", 1073, 1086, 1090, 1101, 1129], "ζ = 1": [46, 55, 59, 65, 65, 68, 74, 75, 79, 84, 88, 88, 99, 100, 102, "…", 1075, 1086, 1090, 1106, 1129]}, "(0, 0, ζ)": {"ζ = 0": [0, 0, 0, 33, 59, 61, 77, 78, 79, 82, 85, 86, 91, 92, 100, 112, 118, "…", 1078, 1084, 1094, 1102, 1131], "ζ = 1/4*": [25, 30, 39, 60, 65, 69, 79, 79, 82, 84, 84, 87, 95, 98, 103, "…", 1075, 1084, 1092, 1108, 1128], "ζ = 1/2": [32, 32, 67, 67, 70, 70, 84, 84, 87, 87, 88, 88, 107, 107, 114, 114, 116, 116, 121, 121, 128, 128, 131, 131, 143, 143, 146, 146, 149, 149, "…", 1033, 1033, 1069, 1069, 1078, 1078, 1086, 1086, 1119, 1119]}}, "density_of_states": {"bin_width_cm-1": 100, "percent_of_modes": [8, 16, 11, 13, 10, 7, 7, 7, 0, 7, 13, 1]}, "mean_frequency_cm-1": 490, "mean_frequency_by_element_cm-1": {"Sr": 112, "Al": 494, "Si": 602, "O": 508}, "debye_temperature_of_the_mean_frequency_K": 940, "widest_gap_cm-1": 155, "branch_groups": [{"branches": 124, "range_cm-1": [0, 779], "kinetic_energy_percent": {"O": 58, "Al": 18, "Si": 14}}, {"branches": 32, "range_cm-1": [934, 1139], "kinetic_energy_percent": {"O": 74, "Si": 21}}], "zero_point_energy_meV_per_atom": 91.2, "vibrational_free_energy_meV_per_atom": {"50 K": 91, "100 K": 89, "200 K": 81, "298 K": 67, "600 K": -7, "1000 K": -157}, "vibrational_entropy_J_per_K_mol_atoms": {"50 K": 1.4, "100 K": 4.5, "200 K": 10.9, "298 K": 16.6, "600 K": 29.9, "1000 K": 41.5}, "isochoric_heat_capacity_J_per_K_mol_atoms": {"50 K": 2.8, "100 K": 6.6, "200 K": 12.3, "298 K": 16.1, "600 K": 21.5, "1000 K": 23.6}, "isochoric_specific_heat_at_298_K_J_per_g_K": 0.642, "mean_on_site_force_constant_N_per_m": {"Sr": 88, "Al": 484, "Si": 776, "O": 348}, "rms_displacement_along_one_axis_at_298_K_Å": {"Sr": 0.112, "Al": 0.08, "Si": 0.079, "O": 0.107}, "rms_displacement_along_one_axis_at_0_K_Å": {"Sr": 0.046, "Al": 0.044, "Si": 0.043, "O": 0.061}, "rms_displacement_by_axis_at_298_K_Å": {"Sr": {"a": 0.11, "b": 0.128, "c": 0.089}, "Al": {"a": 0.077, "b": 0.084, "c": 0.079}, "Si": {"a": 0.077, "b": 0.083, "c": 0.077}, "O": {"a": 0.107, "b": 0.11, "c": 0.103}}}, "ground_state": {"method": "r²SCAN", "program": "dft", "energy_above_hull_meV_per_atom": 9, "magnetic_order": "none"}, "notes_on_the_results": {"notes": ["The zone's boundary is listed only where a wave doubles the cell. The softest mode there has 46% of its kinetic energy on Sr, 33% on O, 11% on Si and 10% on Al, and moves the atoms mostly along b.", "The remaining notes are on the crystal's structure and ground state.", "The crystal lies 9 meV per atom above another structure of this formula, one from OQMD in space group P2_1/c."]}, "run_times": {"this_property": ["r²SCAN single point, 352 runs: from 14 s (52 atoms, 16 k-points) to 43 s (104 atoms, 8 k-points) on 16 vCPUs, summing to 2.5 h.", "r²SCAN DFPT permittivity and Born charges with their ground state (52 atoms, 18 k-points, further k-points of its own for the field's response): 41 s on 16 vCPUs (AMD EPYC).", "phonopy, phonon spectrum and thermal properties from given force constants (52 atoms): 16 s on 4 vCPUs (AMD EPYC).", "phonopy, phonon density of states from given force constants (52 atoms): 6 s on 4 vCPUs (AMD EPYC).", "phonopy, phonon dispersion from given force constants (52 atoms): 4 s on 4 vCPUs (AMD EPYC).", "Together these used 40 vCPU-hours."]}}